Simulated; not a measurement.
{"material": "amorphous SiO₂/largely crystalline HfO₂ with an oxide layer of 75% Gd and 25% Mg", "family": "dipole layers between amorphous silica and largely crystalline hafnia", "design": {"dopant": "Gd", "codopant": "Mg", "share": 25}, "added_cations_1e14_per_cm2": {"Gd": 5.44, "Mg": 1.81}, "method": "Learned potentials made this structure. NEP89 quenched the two films, and PET-MAD relaxed them, and then, with every mass set to 25 u, melted the middle of the stack at 5000 K, held it at 3200 K for 4.5 ps, cooled it to 1400 K in 9 ps and then to 100 K, and relaxed it. r²SCAN in VASP at 420 eV (PAW, Γ point, dipole correction) then relaxed it for up to 12 steps, towards 0.12 eV/Å. Atoms tagged 0 stayed where the potentials put them, and those tagged 2 moved as one body. A threshold shift is the vacuum step of a blank, which is the same stack with a layer of HfO₂, less this stack's. The learned potential is poor for open 4f shells, so it melted Y in place of Gd, and only the DFT relaxation tells the two apart. There Gd is trivalent, with its 4f electrons held in the core, so their levels are left out of the gap. Our DFT code has no PAW file of Eu, Gd or Yb with 4f in the core, so VASP calculated these cells. The undoped ones are our DFT code's.", "check_against_measurements": "This method missed its check: for six elements, differences between mean shifts were 0.32 V off, where 0.25 was allowed and predicting no change gives 0.44. That supports a large change's direction, and not its size. The other quantities are unchecked. Measured with Gd alone, in other stacks: about −0.35 V from a cap of unknown dose, though +0.11 V without the gate's silicon overlayer (Caraveo-Frescas et al., Applied Physics Letters, 2012).", "limits": "There is no silicon channel, gate metal or fixed charge, and the layer was put at the interface by hand. The potentials have no explicit long-range electrostatics. PET-MAD's energies favour large dipoles more than r²SCAN's do, so it probably exaggerates differences between layers. The slab's free faces can set its gap. The melt's height is fixed by an assumed volume for each oxide, which the added thickness mostly repeats.", "note": "This is one small glass. Its step scatters from glass to glass by 0.6 to 1.2 V, depending on the layer, so only the mean of many is a prediction. A state's shares are of its weight inside VASP's PAW spheres, and another division would give other shares.", "zero_of_the_shifts": "The blank only adds HfO₂ to HfO₂, which should shift nothing, yet its vacuum step lies 0.26 ± 0.05 V from that of the stack with no layer, for an unknown cause. So the zero of these shifts is unsure by about that much, and those from the blank were mostly more negative than the measured ones.", "threshold_shift_of_all_cells_V": {"mean": -0.456, "standard_error": 0.075, "cells": 126, "mean_from_the_stack_with_no_layer": -0.186}, "r2SCAN": {"vacuum_step_hafnia_less_silica_eV": -1.805, "slab_gap_eV": 2.898, "highest_filled_state_shares": {"O": 0.97, "Si": 0.0, "Hf": 0.0, "Gd": 0.02, "Mg": 0.01}, "lowest_empty_state_shares": {"O": 0.14, "Si": 0.0, "Hf": 0.85, "Gd": 0.01, "Mg": 0.0}, "threshold_shift_V": 1.071, "largest_force_left_eV_per_angstrom": 0.112, "dopants": {"Gd": {"effective_coordination_number": 5.57, "oxygen_bond_angstrom": 2.32, "share_of_its_oxygens_on_Si": 0.52, "share_of_its_oxygens_on_Hf": 0.59}, "Mg": {"effective_coordination_number": 3.88, "oxygen_bond_angstrom": 1.993, "share_of_its_oxygens_on_Si": 0.62, "share_of_its_oxygens_on_Hf": 0.38}}, "Si_O_Si_bridges": 39, "oxygens_on_one_Si": 19, "O_O_bonds": 0}, "structure_from_the_learned_potentials": {"cell_angstrom": [10.5, 10.5, 29.0], "elements": "O O Si O O O O O O O Si O O O Si Si O O Si Si O O Si Si O O Si O Si Si O Si Si Si Si Si O Si Si O Si O Si O O O O O Si O O O O O O Si O O O O O O O Si O O Si O O O O O O Hf Hf Hf O O O Hf O O O O O Hf O O O Hf Hf Hf O O O Hf O O O O O Hf O O O O O O O Hf O O O O Hf O Hf O O Hf Hf O O O Hf O O O O O Hf O Hf Hf Hf Hf O Hf O O O Hf O Hf Gd O Mg Gd O O Mg Gd O Gd O O O O Gd Gd O O O", "tags": "1010001011010010111101101000001110001111111110101111000010000010000101112211222121112211111212222121121221212212111112122111222222211112111222211111111111111111111", "positions_angstrom": [[8.558, 8.66, 10.177], [10.096, 2.97, 6.189], [1.058, 10.148, 11.54], [10.276, 7.886, 8.312], [8.275, 9.634, 7.669], [0.673, 5.413, 7.431], [1.829, 5.918, 17.745], [6.567, 9.819, 5.524], [1.082, 6.296, 9.861], [3.994, 0.853, 15.295], [7.968, 6.648, 6.538], [5.494, 6.461, 14.959], [10.433, 0.871, 7.734], [6.603, 4.826, 8.53], [8.748, 7.287, 18.695], [10.237, 1.318, 6.179], [5.934, 4.3, 10.977], [4.023, 2.489, 11.339], [8.089, 1.762, 11.99], [1.537, 5.118, 10.878], [8.426, 7.992, 5.682], [0.199, 9.108, 12.612], [5.303, 3.234, 12.01], [3.906, 7.888, 8.088], [6.282, 6.769, 10.526], [9.047, 0.356, 5.555], [1.273, 0.52, 8.565], [5.052, 3.951, 6.709], [8.095, 9.594, 6.056], [8.754, 8.41, 8.621], [6.526, 2.174, 12.38], [5.162, 7.984, 10.863], [3.205, 2.699, 9.895], [2.573, 0.771, 6.025], [4.541, 2.48, 7.159], [5.128, 10.182, 6.189], [1.986, 5.752, 12.258], [2.43, 0.33, 15.208], [7.685, 9.233, 11.404], [2.554, 9.604, 11.859], [6.794, 5.303, 10.05], [7.835, 8.403, 12.792], [4.608, 2.112, 16.173], [2.644, 4.214, 10.072], [5.2, 4.022, 13.442], [2.347, 10.496, 7.46], [6.123, 9.288, 10.972], [4.578, 6.407, 7.939], [9.368, 3.897, 10.182], [8.573, 2.603, 10.716], [8.373, 5.18, 10.401], [0.203, 4.121, 11.096], [7.896, 7.128, 8.107], [5.435, 1.147, 6.871], [3.135, 2.264, 6.363], [9.962, 4.317, 7.151], [8.182, 0.217, 11.686], [4.354, 2.448, 8.766], [2.32, 7.533, 7.849], [6.473, 6.124, 6.181], [8.878, 5.3, 6.428], [1.109, 0.936, 5.344], [4.142, 8.254, 9.645], [0.96, 6.769, 8.325], [9.624, 3.639, 8.598], [4.681, 8.892, 7.074], [5.628, 5.337, 7.332], [1.974, 1.808, 9.338], [3.78, 10.468, 5.265], [0.657, 1.16, 11.828], [8.251, 5.057, 13.692], [0.906, 10.026, 9.814], [5.67, 5.648, 21.724], [6.925, 2.146, 23.306], [5.653, 2.034, 19.558], [8.44, 10.348, 17.629], [8.393, 5.65, 21.911], [5.67, 2.146, 21.723], [5.633, 0.397, 23.68], [0.64, 9.131, 19.588], [5.631, 7.403, 23.68], [1.31, 2.804, 17.796], [9.572, 7.385, 20.111], [8.039, 4.439, 16.359], [0.378, 3.898, 23.672], [9.509, 7.398, 22.199], [1.98, 0.664, 16.757], [4.874, 5.719, 17.836], [10.38, 3.68, 15.181], [3.176, 10.459, 18.231], [1.767, 7.434, 16.386], [6.927, 9.145, 23.306], [1.99, 8.861, 17.937], [3.145, 2.149, 21.92], [5.673, 9.143, 21.722], [9.507, 3.898, 22.198], [0.379, 0.398, 23.673], [9.697, 3.941, 19.976], [8.395, 9.147, 21.912], [4.973, 7.397, 20.086], [7.603, 6.004, 18.977], [4.257, 7.401, 22.21], [0.118, 7.257, 15.265], [8.074, 7.396, 23.728], [2.819, 3.898, 23.732], [9.346, 2.2, 17.927], [5.631, 3.9, 23.681], [4.514, 3.846, 19.997], [8.072, 3.898, 23.724], [1.67, 9.147, 23.305], [6.854, 3.557, 19.114], [0.377, 7.398, 23.673], [1.772, 0.451, 19.564], [9.797, 0.372, 19.984], [5.713, 5.549, 19.552], [7.39, 9.591, 16.213], [0.44, 2.224, 19.551], [0.421, 5.642, 21.716], [4.609, 7.513, 12.295], [1.671, 5.646, 23.304], [6.926, 5.648, 23.305], [1.624, 7.447, 20.068], [4.476, 0.302, 20.037], [7.4, 8.351, 18.568], [9.508, 0.399, 22.2], [3.142, 9.151, 21.92], [2.818, 0.399, 23.735], [3.143, 5.65, 21.918], [0.418, 2.146, 21.718], [8.074, 0.397, 23.727], [4.259, 0.399, 22.211], [2.821, 6.567, 15.057], [0.315, 2.037, 16.255], [8.522, 4.144, 18.276], [5.814, 9.183, 19.593], [4.259, 3.9, 22.208], [6.177, 2.164, 15.983], [9.31, 5.582, 15.274], [6.917, 0.519, 19.022], [0.42, 9.143, 21.718], [8.391, 2.147, 21.911], [1.672, 2.148, 23.304], [2.817, 7.398, 23.733], [0.771, 5.763, 19.591], [6.157, 7.7, 16.517], [1.75, 4.041, 19.853], [4.09, 5.108, 14.799], [9.295, 8.994, 14.471], [8.034, 7.192, 15.28], [9.698, 0.322, 16.068], [0.333, 2.407, 13.162], [2.383, 7.839, 13.025], [2.288, 9.236, 14.989], [3.128, 4.182, 18.061], [1.408, 1.403, 14.525], [9.701, 6.039, 17.945], [9.696, 8.689, 18.059], [8.849, 2.123, 13.369], [7.266, 3.222, 14.51], [6.667, 6.561, 13.262], [4.351, 1.833, 17.859], [4.782, 9.189, 17.888], [3.799, 3.507, 15.971]]}, "structure_after_r2SCAN": {"cell_angstrom": [10.5, 10.5, 29.0], "elements": "O O Si O O O O O O O Si O O O Si Si O O Si Si O O Si Si O O Si O Si Si O Si Si Si Si Si O Si Si O Si O Si O O O O O Si O O O O O O Si O O O O O O O Si O O Si O O O O O O Hf Hf Hf O O O Hf O O O O O Hf O O O Hf Hf Hf O O O Hf O O O O O Hf O O O O O O O Hf O O O O Hf O Hf O O Hf Hf O O O Hf O O O O O Hf O Hf Hf Hf Hf O Hf O O O Hf O Hf Gd O Mg Gd O O Mg Gd O Gd O O O O Gd Gd O O O", "tags": "1010001011010010111101101000001110001111111110101111000010000010000101112211222121112211111212222121121221212212111112122111222222211112111222211111111111111111111", "positions_angstrom": [[8.557, 8.62, 10.176], [10.096, 2.97, 6.189], [1.01, 10.219, 11.488], [10.276, 7.886, 8.312], [8.275, 9.634, 7.669], [0.673, 5.413, 7.431], [1.696, 5.905, 17.487], [6.567, 9.819, 5.524], [1.083, 6.294, 9.87], [3.924, 0.84, 14.995], [7.968, 6.648, 6.538], [5.653, 6.071, 14.812], [10.433, 0.871, 7.734], [6.603, 4.826, 8.53], [8.65, 7.285, 18.35], [10.237, 1.318, 6.179], [5.897, 4.296, 10.941], [3.961, 2.414, 11.27], [8.073, 1.754, 11.922], [1.538, 5.098, 10.867], [8.426, 7.992, 5.682], [0.187, 9.108, 12.485], [5.255, 3.15, 11.888], [3.906, 7.888, 8.088], [6.262, 6.771, 10.517], [9.047, 0.356, 5.555], [1.273, 0.52, 8.565], [5.052, 3.951, 6.709], [8.095, 9.594, 6.056], [8.754, 8.41, 8.621], [6.481, 2.101, 12.227], [5.153, 8.013, 10.837], [3.169, 2.689, 9.848], [2.573, 0.771, 6.025], [4.541, 2.48, 7.159], [5.128, 10.182, 6.189], [2.019, 5.685, 12.26], [2.359, 0.327, 14.933], [7.68, 9.258, 11.36], [2.534, 9.792, 11.884], [6.778, 5.303, 10.037], [7.8, 8.451, 12.758], [4.505, 2.082, 15.914], [2.629, 4.209, 10.038], [5.095, 3.892, 13.312], [2.347, 10.496, 7.46], [6.124, 9.308, 10.908], [4.578, 6.407, 7.939], [9.35, 3.915, 10.168], [8.535, 2.634, 10.673], [8.358, 5.202, 10.399], [0.185, 4.119, 11.104], [7.896, 7.128, 8.107], [5.435, 1.147, 6.871], [3.135, 2.264, 6.363], [9.962, 4.317, 7.151], [8.215, 0.226, 11.593], [4.354, 2.448, 8.766], [2.32, 7.533, 7.849], [6.473, 6.124, 6.181], [8.878, 5.3, 6.428], [1.109, 0.936, 5.344], [4.118, 8.273, 9.639], [0.96, 6.769, 8.325], [9.624, 3.639, 8.598], [4.681, 8.892, 7.074], [5.628, 5.337, 7.332], [1.932, 1.834, 9.292], [3.78, 10.468, 5.265], [0.502, 1.214, 11.695], [8.35, 5.041, 13.433], [0.927, 10.004, 9.786], [5.504, 5.611, 21.382], [6.758, 2.109, 22.963], [5.522, 2.047, 19.242], [8.34, 10.328, 17.461], [8.227, 5.613, 21.569], [5.504, 2.109, 21.381], [5.466, 0.36, 23.338], [0.526, 9.092, 19.265], [5.465, 7.366, 23.338], [1.166, 2.768, 17.509], [9.408, 7.293, 19.8], [8.119, 4.339, 16.058], [0.212, 3.861, 23.33], [9.343, 7.361, 21.856], [1.926, 0.689, 16.488], [4.698, 5.689, 17.568], [10.492, 3.681, 14.873], [3.07, 10.463, 17.971], [1.775, 7.436, 16.186], [6.761, 9.108, 22.963], [1.905, 8.861, 17.696], [2.979, 2.112, 21.578], [5.507, 9.106, 21.38], [9.341, 3.861, 21.855], [0.212, 0.36, 23.331], [9.537, 3.916, 19.694], [8.228, 9.11, 21.57], [4.896, 7.377, 19.75], [7.337, 6.142, 18.276], [4.091, 7.364, 21.868], [0.204, 7.154, 14.99], [7.908, 7.359, 23.386], [2.653, 3.861, 23.39], [9.227, 2.212, 17.672], [5.465, 3.863, 23.338], [4.372, 3.841, 19.685], [7.906, 3.861, 23.382], [1.504, 9.11, 22.963], [6.724, 3.625, 18.859], [0.211, 7.361, 23.331], [1.614, 0.436, 19.268], [9.61, 0.266, 19.589], [5.595, 5.525, 19.23], [7.356, 9.476, 16.06], [0.304, 2.198, 19.23], [0.255, 5.605, 21.374], [4.581, 7.556, 12.262], [1.505, 5.609, 22.962], [6.76, 5.611, 22.963], [1.46, 7.407, 19.767], [4.342, 0.312, 19.737], [7.421, 8.507, 18.502], [9.342, 0.362, 21.857], [2.976, 9.114, 21.578], [2.652, 0.362, 23.393], [2.977, 5.613, 21.576], [0.251, 2.109, 21.376], [7.908, 0.36, 23.385], [4.093, 0.362, 21.869], [3.008, 6.682, 14.958], [0.239, 1.993, 15.962], [8.414, 4.1, 17.984], [5.696, 9.195, 19.288], [4.093, 3.863, 21.866], [6.089, 2.139, 15.849], [9.4, 5.501, 15.006], [6.76, 0.57, 18.718], [0.254, 9.106, 21.376], [8.225, 2.11, 21.569], [1.506, 2.11, 22.962], [2.651, 7.361, 23.391], [0.617, 5.715, 19.297], [6.136, 7.447, 16.366], [1.572, 3.972, 19.575], [4.012, 5.059, 14.524], [9.286, 8.961, 14.422], [8.086, 7.09, 15.152], [9.64, 0.282, 15.93], [0.257, 2.548, 12.986], [2.322, 7.889, 12.905], [2.167, 9.228, 14.831], [2.99, 4.138, 17.766], [1.31, 1.37, 14.266], [9.602, 5.916, 17.736], [9.65, 8.559, 17.684], [8.778, 2.141, 13.319], [7.106, 3.289, 14.343], [6.74, 6.527, 13.083], [4.204, 1.815, 17.591], [4.66, 9.184, 17.617], [3.676, 3.458, 15.685]]}, "run_times": ["melt and quench of 2 cells with the learned potential PET-MAD, 64 runs (163 atoms): 2,871 to 4,697 s each on 4 vCPUs (AMD EPYC).", "r²SCAN relaxation in VASP, 126 runs (163 atoms): 988 to 4,144 s each on 16 vCPUs (AMD EPYC, Intel Xeon).", "HSE06 single point in VASP, 4 runs (163 atoms): 1,244 to 1,640 s each on 16 vCPUs (AMD EPYC, Intel Xeon)."]}